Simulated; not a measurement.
{"formula": "Na2Ca(SO4)2", "space_group": "C2/c", "property": "lattice thermal conductivity", "of": {"temperature_K": 600}, "method": {"name": "the phonons' Boltzmann equation with three-phonon, four-phonon and isotope scattering, and wave-like tunnelling between branches, on forces from r²SCAN", "program": "The DFT code, phono3py 4.13 and FourPhonon 1.3, with our own scripts for the force constants", "known_error": "In our tests near 300 K, some in PBEsol, crystals that were too anharmonic for this method or had imaginary modes came out at 0.3 to 4 times the measured value."}, "notes": ["An element's sites are numbered in the order in which the structure lists them.", "Wavevectors q are in the reciprocal axes of the conventional cell.", "The remaining notes are on the crystal's structure and ground state.", "The gap in r²SCAN is typically 20 to 30% too narrow, by our tests."], "caution": "Some of these results are doubtful; see the notes after them.", "structure": {"cell": {"a": 10.04, "b": 8.278, "c": 8.473, "beta": 111.32}, "sites": [["Na", "8f", 0.1402, 0.0526, 0.4353], ["Ca", "4e", 0, 0.5604, 0.25], ["S", "8f", 0.1852, 0.285, 0.1891], ["O", "8f", 0.1134, 0.128, 0.1331], ["O", "8f", 0.1241, 0.4139, 0.0615], ["O", "8f", 0.1597, 0.2278, 0.7748], ["O", "8f", 0.1616, 0.3354, 0.3455]], "relaxed_in": "r²SCAN", "starting_structure": "a measured one from the Crystallography Open Database"}, "values": {"conductivity_W_per_m_K": null}, "ground_state": {"method": "r²SCAN", "program": "dft", "energy_above_hull_meV_per_atom": 0, "magnetic_order": "none"}, "notes_on_the_results": {"notes": ["The conductivity isn't settled, since the calculation gives its phonons a mean width of 21.0% of their frequencies, counting none as over 100%, which is too wide for the method, whose limit is 8%. That width may be the method's error, since the crystal has stiff bonds, with phonons up to 1221 cm⁻¹, and where such bonds swing, as in a molecular ion, this method can overstate four-phonon scattering. Without four-phonon scattering, whose calculated rates are unsure once they are so high, the mean width would be 7.8%. The fitted force constants give no imaginary phonon.", "The solution itself came to 0.88 W/(m K), as a mean over directions. That and the figures below may be far off, and count as no values. In our tests, crystals that were too anharmonic mostly came out at 0.4 to 0.9 times their measured conductivities, but CuI at 4 times. The force constants were fitted to the forces in 70 randomly displaced supercells, with Born charges found by perturbation theory with r²SCAN.", "By direction, the solution came to 0.87 W/(m K) along a, 0.95 along b and 0.82 along c.", "The heat capacity is 2.86 MJ/(m³ K). In displacements as large as classical thermal motion's, the cubic forces are 19% of the harmonic ones. The strongest bonds set that figure, which says little of a loosely held atom. Over all the modes, most of which carry little heat, the phonons' widths are on average 21.0% of their frequencies, and would be 7.8% without four-phonon scattering. Four-phonon collisions make 38% of the scattering of those that carry the heat.", "Half of the heat is carried by phonons below 50 cm⁻¹, and nine tenths below 326, in a spectrum that reaches 1221 and whose widest gap runs from 645 to 989. Half is carried by free paths of over 2.0 nm, in modes that hold 0.53% of the heat capacity. Half is carried by phonons that are faster than 2.7 km/s, and half by those that live longer than 0.75 ps. These medians follow whichever modes still carry the heat, so more scattering can raise them.", "By frequency, in steps of 100 cm⁻¹ from zero, the shares of the heat are 69, 11, 8, 2, 1, 0, 3, 0, 0 and 0%, with 5% above 1000. By branch, counted from the lowest at each wavevector, the first 6 carry 26, 21, 18, 1, 1 and 1%, and the other 72 together 32%.", "These are the 8 modes with the largest shares of the heat on this mesh of 250 wavevectors, each with its number of equivalent wavevectors, its frequency, speed and lifetime, and their joint share: branch 1 at q = (0, 1/5, 0), ×2, 28 cm⁻¹, 3.4 km/s, 3.8 ps, 4.0%; branch 1 at q = (1/5, 1/5, 0), ×4, 32 cm⁻¹, 2.9 km/s, 3.0 ps, 3.8%; branch 3 at q = (0, 1/5, 0), ×2, 47 cm⁻¹, 5.5 km/s, 1.3 ps, 3.6%; branch 3 at q = (1/5, 0, 0), ×2, 38 cm⁻¹, 4.9 km/s, 1.8 ps, 3.3%; branch 3 at q = (0, 0, 1/5), ×2, 44 cm⁻¹, 4.8 km/s, 1.6 ps, 3.2%; branch 1 at q = (1/5, 1/5, −1/5), ×4, 29 cm⁻¹, 2.4 km/s, 3.1 ps, 2.6%; branch 1 at q = (0, 0, 1/5), ×2, 23 cm⁻¹, 2.7 km/s, 4.0 ps, 2.5%; branch 2 at q = (0, 0, 1/5), ×2, 28 cm⁻¹, 3.3 km/s, 2.3 ps, 2.2%. The modes nearest Γ also stand for the longer waves that the mesh misses, so their shares, and those of the lowest frequencies, depend on the mesh. The four-phonon rates are sampled at random, so the lifetime and share of a mode that is scattered mostly that way can be far off.", "It would be 25% higher without four-phonon scattering, the same with one isotope of each element, and the same by relaxation times. Tunnelling between modes gives 76% of it, or 0.67 W/(m K), which is left out of the shares of the heat above. Our own correction for the longest sound waves, which phono3py's mesh samples poorly, gives 4% of the conductivity. In grains of 100 nm, whose walls scatter every phonon, it is 0.87 W/(m K), or 99% as much. That includes 0.67 W/(m K) of tunnelling, which was calculated again with the walls' scattering added to the modes' widths. Of the heat in those grains, tunnelling aside, half is carried below 53 cm⁻¹ and nine tenths below 467, and the lowest three branches carry 63%. With tunnelling, the conductivity within such a grain is 0.86 W/(m K) along a, 0.94 along b and 0.81 along c. Tunnelling isn't calculated again for the mean values without four-phonon scattering and with one isotope of each element, but is held at 0.67 W/(m K).", "By the fitted force constants, the lowest optical mode at Γ is 77 cm⁻¹, with 44% of its kinetic energy on O (18% on O4 and 14% on O3), 28% on Na and 21% on S; and the lowest mode of the waves that double the cell, at q = (0, 0, 1/2), is 53 cm⁻¹, with 48% of its kinetic energy on O (16% on O4 and 15% on O3), 22% on S, 16% on Ca and 14% on Na. A mode can be low because its atoms are heavy, so these shares needn't show which atom is held most loosely.", "At 600 K its phonons are strongly damped. Heat then also shifts their frequencies, which is left out, and can change the value by a third or more. The widths and the four-phonon share may be too high, and the conductivity too low, since the crystal has stiff bonds, with phonons up to 1221 cm⁻¹, and where such bonds swing, as in a molecular ion, this method can overstate four-phonon scattering.", "A separate calculation of its harmonic spectrum, by frozen waves, found no imaginary mode at its own wavevectors."]}, "run_times": {"this_property": ["Drawing of randomly displaced supercells: 3 s on 4 vCPUs (AMD EPYC).", "r²SCAN single point, 68 runs: from 4 s (104 atoms, 2 k-points) to 25 s (130 atoms, 6 k-points) on 16 vCPUs (AMD EPYC), summing to 13 min.", "r²SCAN single point, 6 runs: from 15 s (78 atoms, 2 k-points) to 21 s (130 atoms, 1 k-point) on 4 vCPUs (AMD EPYC), summing to 1.8 min.", "r²SCAN DFPT permittivity and Born charges with their ground state (26 atoms, 32 k-points, further k-points of its own for the field's response): 17 s on 16 vCPUs (AMD EPYC).", "phono3py and FourPhonon, phonon Boltzmann transport with three-phonon scattering and randomly sampled four-phonon processes, after a fit of force constants to given forces (26 atoms, 250 three-phonon q-points): 9.2 min on 16 vCPUs (AMD EPYC).", "Together these used 6.2 vCPU-hours."]}}